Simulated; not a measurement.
{"formula": "Y5NbN6", "space_group": "C2/m", "property": "band gap", "method": {"name": "HSE06, without phonons or spin–orbit coupling", "program": "dft", "known_error": "In our tests HSE06 closed several narrow gaps, of up to 0.3 eV, and an optical one of 0.75 eV. A zero can also be false where the real crystal has a lower symmetry."}, "notes": ["The calculation keeps the crystal's symmetry, so it could miss a gap that needs orbitals or charges to order, or atoms to pair."], "structure": {"cell": {"a": 5.866, "b": 10.145, "c": 5.861, "beta": 109.49}, "sites": [["Y", "2a", 0, 0, 0], ["Y", "4g", 0, 0.3342, 0], ["Y", "4h", 0, 0.1666, 0.5], ["Nb", "2d", 0, 0.5, 0.5], ["N", "4i", 0.2655, 0, 0.7397], ["N", "8j", 0.2357, 0.3434, 0.7366]], "relaxed_in": "r²SCAN", "starting_structure": "a calculated one from the Alexandria database"}, "values": {"band_gap_eV": 0.0}, "ground_state": {"method": "r²SCAN", "program": "dft", "energy_above_hull_meV_per_atom": 45, "band_gap_eV": 0.0, "magnetic_order": "none"}, "run_times": {"this_property": ["HSE06 single point with band energies (12 atoms, 96 k-points, bands at 9 k-points): 22 s on 16 vCPUs (AMD EPYC).", "HSE06 single point (12 atoms, 96 k-points): 15 s on 16 vCPUs (Intel Xeon).", "Together these used 9.9 vCPU-minutes."]}}